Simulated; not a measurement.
{"what": "The least recoil energy that knocks Si off a surface, as in sputtering and in the ion step of plasma atomic layer etching", "surface": "Si(100)-(2×1), with one H on each dimer atom, then modified (added HCl: 6 in the cell, or 5.1 per nm²)", "kick": "It's given to the Si atom, and not to the ligands that hang on it, along the outward normal.", "series": "Other records change the material, its ending, the modifier, its coverage, the kicked atoms or the angle.", "method": "Born–Oppenheimer molecular dynamics in plane-wave PAW DFT, with r²SCAN in VASP, a cutoff of 400 eV and no dipole correction. It has a shifted 2×2 mesh, Gaussian smearing of 0.08 eV, whose free energy it follows, and the PAW files Cl, H and Si.", "search": "The kicked atoms are given one common velocity, and the rest start still, at 0 K. Velocity Verlet moves them on VASP's forces, with no thermostat and a time step that keeps each move under about 0.1 Å. As bonds stretch, the electrons are solved again from spin-polarised starts, and a lower state is taken. A trial near the threshold then goes back to about where that state became the lower. The energy that it still gains is added to the outward motion of the kicked atoms and their ligands. A trial ends once the leading atom has turned back, or has come clear, with whatever it carries, by 2.5 Å more than the covalent radii's sum and at least 4 Å, or by 0.8 Å less once it's over the whole slab and pulled by under 0.2 eV/Å. One that does neither in 1.6 ps or 700 steps, or that nears the slab's next image, counts as not leaving. One that is clear counts as leaving if it has energy to spare. That is its kinetic energy along the normal, less the binding that remains and the numerical drift of the total energy, of which a hot molecule, or one with atoms that weren't kicked, is charged only its rise's share. The binding comes from the slab and the fragment calculated apart, each neutral and as it stands. Kicks are tried until one that takes it off and one that doesn't lie within 6%. That assumes that a stronger kick never does less, which can fail where the atom runs into others or can take them with it.", "limits": "This is one site and one direction, and counts only the first flight. What leaves is taken to be neutral, and the electrons stay in their lowest state that was found. Their total spin is free to change, which a real flight may be too quick for, and would then cost more. There are no vibrations, which would spread the threshold, and no spin–orbit coupling, which would lower it for a heavy open-shell atom. It isn't the ion energy at which sputtering begins, since an ion passes on only part of its energy, and that has to be turned outwards.", "check_against_measurements": "Three thresholds in r²SCAN were checked against electron-beam damage. A threshold's largest part is the energy to free an atom, which was checked by 24 elements' cohesive energies, without zero-point or spin–orbit terms. In r²SCAN those are a mean of 0.36 eV (6%) off, and the differences between elements 0.51 eV (25%), of which 94% have the right sign. The three thresholds meet the marks that were set beforehand, but those differences miss theirs, of 20%, so a comparison between elemental solids is rough. Si's own cohesive energy is 4.67 eV, 0.2% over its sublimation enthalpy at 298 K (CODATA, 1989). Its bonds to other elements weren't checked.", "slab": "Cl₆H₃₀Si₅₆, over 118 Å². The slab was cut from the bulk crystal, with 7 atomic layers and an H-capped back. The lowest 2 layers and their H are held. Of the surface before its modification: This is the flat monohydride, whereas a wafer that was last cleaned in HF is rougher and richer in H. The modified layer is the lowest, in r²SCAN+rVV10 in our DFT code, of those that learned potentials proposed after 11,520 trial structures. A plasma leaves a layer that is less ordered, and often thicker. Its lattice is r²SCAN+rVV10's, from our DFT code. Its free atoms were relaxed in r²SCAN in VASP, to a largest force of 0.04 eV/Å.", "threshold_in_r²SCAN": {"no_threshold": "The search was stopped unfinished, for want of computing time. A kick of 5.235 eV took the Si off, as SiCl₃. One of 4.458 eV didn't."}, "the_kicked_atoms": {"about": "In r²SCAN, before the kick. Bonds are judged by distance, up to 1.25 times the covalent radii's sum, but none is counted between a compound's cations, and only one for an H on a non-metal. Bader's charges scatter by about 0.1 e between like atoms, and divide a bond between the host's own atoms unreliably.", "kicked_mass_Da": 28.1, "depth_of_the_Si_under_the_highest_atom_Å": 1.07, "bonds_to_the_rest_Å": {"Si–Si": [2.34], "Si–Cl": [2.04, 2.04, 2.05]}, "in_the_way": "Going straight, a kicked Si would pass 1.74 Å from Cl 71. They're 2.04 Å apart at rest, and their covalent radii sum to 2.13. That atom is carried off too.", "Bader_charges_e": {"the_kicked_Si": 1.86, "mean_of_the_atoms_that_hold_it": {"Cl": -0.73, "Si": 0.85}}, "the_slab's_gap_on_these_k_points_eV": 1.92}, "frozen_removal_energy": {"about": "The energy to take the kicked atoms far away with every atom frozen, theirs and the slab's, as single points on the r²SCAN structure. The slab and the free atoms are each neutral, and each the lowest that a few starting spins led to. The other methods start from r²SCAN's electronic states, and only rVV10 has long-range dispersion. Nothing relaxes, so it's more than a desorption energy.", "eV": {"r²SCAN": 12.54, "r²SCAN+rVV10": 12.66, "PBEsol": 12.6, "RPBE": 11.41, "HSE06": 12.78}, "the_methods": "agree that it costs energy", "spread_eV": 1.37, "spread_%_of_r²SCAN's": 10.9, "moments_in_r²SCAN_μB": {"free Si": 2, "the slab that is left": 1.97}}, "trials_in_r²SCAN": [{"kick_eV": 3.797, "outcome": "the Si turned back", "after_fs": 189, "steps_calculated": 87, "highest_rise_of_its_centre_with_any_ligands_still_near_it_Å": 0.91, "drift_of_the_total_energy_%_of_the_kick": 5.6}, {"kick_eV": 4.458, "outcome": "the Si turned back", "after_fs": 193, "steps_calculated": 89, "highest_rise_of_its_centre_with_any_ligands_still_near_it_Å": 1.02, "drift_of_the_total_energy_%_of_the_kick": 5.1}, {"kick_eV": 5.235, "outcome": "SiCl₃ leaves", "after_fs": 241, "steps_calculated": 119, "highest_rise_of_its_centre_with_any_ligands_still_near_it_Å": 2.51, "kinetic_energy_along_the_normal_eV": 0.66, "binding_that_remains_eV": 0.15, "spare_eV": 0.49, "gained_by_changes_of_spin_state_eV": 0.03, "drift_of_the_total_energy_%_of_the_kick": 1.4}, {"kick_eV": 7.218, "outcome": "SiCl₃ leaves", "after_fs": 209, "steps_calculated": 181, "highest_rise_of_its_centre_with_any_ligands_still_near_it_Å": 2.55, "kinetic_energy_along_the_normal_eV": 0.84, "binding_that_remains_eV": 0.06, "spare_eV": 0.76, "gained_by_changes_of_spin_state_eV": 0.11, "drift_of_the_total_energy_%_of_the_kick": 1.3}, {"kick_eV": 9.953, "outcome": "SiCl₂ leaves", "after_fs": 185, "steps_calculated": 103, "highest_rise_of_its_centre_with_any_ligands_still_near_it_Å": 3.13, "kinetic_energy_along_the_normal_eV": 1.13, "binding_that_remains_eV": 0.13, "spare_eV": 0.98, "gained_by_changes_of_spin_state_eV": 0.16, "drift_of_the_total_energy_%_of_the_kick": 0.5}, {"kick_eV": 12.33, "outcome": "SiCl₂ leaves", "after_fs": 181, "steps_calculated": 104, "highest_rise_of_its_centre_with_any_ligands_still_near_it_Å": 3.43, "kinetic_energy_along_the_normal_eV": 1.57, "binding_that_remains_eV": 0.11, "spare_eV": 1.42, "gained_by_changes_of_spin_state_eV": 0.19, "drift_of_the_total_energy_%_of_the_kick": 0.9}, {"kick_eV": 13.72, "outcome": "SiCl₃ leaves", "after_fs": 127, "steps_calculated": 83, "highest_rise_of_its_centre_with_any_ligands_still_near_it_Å": 2.57, "kinetic_energy_along_the_normal_eV": 1.63, "binding_that_remains_eV": 0.51, "spare_eV": 1.1, "gained_by_changes_of_spin_state_eV": 0.03, "drift_of_the_total_energy_%_of_the_kick": 0.4}, {"kick_eV": 14.47, "outcome": "SiCl₃ leaves", "after_fs": 124, "steps_calculated": 82, "highest_rise_of_its_centre_with_any_ligands_still_near_it_Å": 2.62, "kinetic_energy_along_the_normal_eV": 1.73, "binding_that_remains_eV": 0.39, "spare_eV": 1.3, "gained_by_changes_of_spin_state_eV": 0.04, "drift_of_the_total_energy_%_of_the_kick": 0.7}, {"kick_eV": 15.27, "outcome": "Si leaves", "after_fs": 122, "steps_calculated": 82, "highest_rise_of_its_centre_with_any_ligands_still_near_it_Å": 5.86, "kinetic_energy_along_the_normal_eV": 0.76, "binding_that_remains_eV": 0.26, "spare_eV": 0.4, "gained_by_changes_of_spin_state_eV": 0.03, "drift_of_the_total_energy_%_of_the_kick": 0.6}, {"kick_eV": 17.85, "outcome": "Si leaves", "after_fs": 73, "steps_calculated": 66, "highest_rise_of_its_centre_with_any_ligands_still_near_it_Å": 5.41, "kinetic_energy_along_the_normal_eV": 4.07, "binding_that_remains_eV": 0.39, "spare_eV": 3.59, "gained_by_changes_of_spin_state_eV": 0.02, "drift_of_the_total_energy_%_of_the_kick": 0.6}], "the_slowest_flight_that_left": {"about": "In r²SCAN, after the kick of 5.235 eV. The rise, the kinetic energy and the pull are along the normal, for the centre of mass of the kicked atoms with any ligands that hung on them, less any that have broken away. Their moment is that within the PAW spheres, which hold only part of it.", "columns": ["fs", "rise_Å", "kinetic_energy_eV", "the_cell's_potential_energy_eV", "pull_back_eV_per_Å", "moment_μB"], "rows": [[46.27, 0.51, 0.75, 3.87, -0.05, 0.54], [94.87, 1.02, 0.79, 3.16, -0.06, 0.52], [141.07, 1.51, 0.74, 3.81, 0.22, 0.38], [189.9, 2.0, 0.69, 4.25, 0.07, 0.48], [241.4, 2.51, 0.66, 3.83, 0.11, 0.45]], "hardest_pull_eV_per_Å": 1.53, "at_a_rise_of_Å": 0.11, "as_SiCl₃_comes_clear": {"angle_from_the_normal_deg": 4, "kinetic_energy_of_its_sideways_motion_eV": 0.0, "kinetic_energy_of_its_rotation_and_vibration_eV": 0.48, "kinetic_energy_of_the_slab_eV": 0.34, "largest_move_of_an_atom_of_the_slab_Å": 2.55}}, "tests_of_the_method": {"The frozen removal energy in r²SCAN on a Γ-centred 3×3 mesh": {"eV": 12.54, "difference_eV": 0.0, "difference_%": 0.0}}, "structure": {"about": "In Å, with atoms counted from 0.", "cell": [[10.872, 0.0, 0.0], [0.0, 10.872, 0.0], [0.0, 0.0, 26.3]], "symbols": ["Si", "Si", "Si", "Si", "Si", "Si", "Si", "Si", "Si", "Si", "Si", "Si", "Si", "Si", "Si", "Si", "H", "H", "H", "H", "H", "H", "H", "H", "H", "H", "H", "H", "H", "H", "H", "H", "Si", "Si", "Si", "Si", "Si", "Si", "Si", "Si", "Si", "Si", "Si", "Si", "Si", "Si", "Si", "Si", "Si", "Si", "Si", "Si", "Si", "Si", "Si", "Si", "Si", "Si", "Si", "Si", "Si", "Si", "Si", "Si", "Si", "Si", "H", "H", "H", "H", "Cl", "Cl", "H", "H", "Cl", "H", "Si", "Si", "Si", "Si", "H", "Si", "Si", "H", "Cl", "Cl", "H", "H", "H", "H", "Cl", "H"], "positions": [[5.436, 5.436, 2.928], [8.154, 8.154, 2.928], [5.436, 0.0, 2.928], [8.154, 2.718, 2.928], [0.0, 5.436, 2.928], [2.718, 8.154, 2.928], [0.0, 0.0, 2.928], [2.718, 2.718, 2.928], [9.513, 6.795, 4.287], [1.359, 9.513, 4.287], [9.513, 1.359, 4.287], [1.359, 4.077, 4.287], [4.077, 6.795, 4.287], [6.795, 9.513, 4.287], [4.077, 1.359, 4.287], [6.795, 4.077, 4.287], [4.63, 4.63, 2.006], [6.242, 6.242, 2.006], [7.348, 7.348, 2.006], [8.959, 8.959, 2.006], [4.632, 10.068, 2.0], [6.239, 0.804, 2.0], [7.35, 1.914, 2.0], [8.957, 3.522, 2.0], [0.804, 6.239, 2.0], [10.068, 4.632, 2.0], [3.522, 8.957, 2.0], [1.914, 7.35, 2.0], [0.806, 0.806, 2.006], [10.066, 10.066, 2.006], [1.912, 1.912, 2.006], [3.524, 3.524, 2.006], [8.147, 5.436, 5.639], [0.004, 8.155, 5.648], [8.148, 0.006, 5.674], [10.892, 2.697, 5.61], [1.347, 6.791, 7.023], [4.079, 9.519, 7.0], [1.361, 1.37, 7.009], [4.103, 4.07, 7.045], [-0.039, 5.395, 8.329], [2.747, 8.139, 8.359], [4.111, 6.78, 9.738], [6.796, 9.461, 9.709], [4.04, 1.317, 9.746], [7.324, 4.58, 9.612], [2.462, 5.674, 10.996], [5.588, 8.004, 11.076], [13.586, 0.005, 5.648], [5.436, 2.716, 5.654], [13.596, -5.443, 5.671], [16.285, -2.694, 5.61], [6.789, 1.384, 7.05], [9.537, 4.036, 6.935], [6.751, -4.045, 6.946], [9.516, -1.373, 7.024], [5.431, -0.01, 8.387], [8.196, 2.753, 8.378], [5.494, -5.422, 8.374], [8.133, -2.765, 8.341], [12.187, 4.073, 9.723], [9.032, -4.577, 9.553], [12.242, -1.37, 9.675], [8.018, 0.091, 11.019], [10.658, 2.931, 11.081], [6.765, -6.563, 11.88], [6.97, 1.028, 11.512], [1.446, 6.736, 11.26], [6.597, 7.06, 11.622], [9.398, -4.208, 10.951], [7.319, -1.621, 14.097], [4.004, 6.197, 14.272], [5.358, -6.123, 12.012], [6.867, -7.954, 12.367], [0.903, 5.101, 14.064], [7.619, -5.697, 12.724], [0.006, 0.008, 8.367], [2.717, 2.714, 8.395], [2.628, 0.003, 11.089], [2.759, 4.975, 13.207], [4.896, 2.201, 10.593], [9.53, 1.367, 9.749], [8.804, -0.629, 13.102], [3.4, -0.771, 12.09], [9.262, 1.041, 14.19], [3.385, 3.043, 13.446], [4.92, 8.667, 12.214], [9.637, 3.936, 11.493], [1.7, 0.882, 11.833], [11.262, 2.392, 12.317], [10.442, -1.844, 13.114], [11.312, -2.244, 10.439]], "held_atoms": [0, 1, 2, 3, 4, 5, 6, 7, 8, 9, 10, 11, 12, 13, 14, 15, 16, 17, 18, 19, 20, 21, 22, 23, 24, 25, 26, 27, 28, 29, 30, 31], "kicked_atoms": [79], "direction_of_the_kick": [0, 0, 1], "moves_of_over_0.2_Å_by_the_end_of_the_trial_at_5.235_eV": {"Si 46": [0.16, -0.21, -0.04], "H 67": [1.53, -1.74, 1.07], "Cl 71": [-0.11, 0.15, 2.19], "H 72": [0.11, -0.07, 0.23], "H 73": [0.26, -0.01, -0.03], "Cl 74": [-0.22, 0.13, 2.46], "H 75": [0.2, 0.02, -0.03], "Si 79": [-0.02, -0.43, 3.82], "Cl 85": [-0.19, 0.16, 1.85]}}, "run_times": ["r²SCAN relaxation in VASP (92 atoms): 372 s on 32 vCPUs (AMD EPYC).", "single point in VASP (r²SCAN), 12 runs (88 to 92 atoms): 101 to 2,445 s each on 32 vCPUs (AMD EPYC, Intel Xeon).", "single points of a free atom or molecule in VASP, in several spin states (r²SCAN), 7 runs (1 to 4 atoms): 33 to 373 s each on 16 vCPUs (AMD EPYC, Intel Xeon).", "a leg of a r²SCAN trajectory in VASP, 35 runs (92 atoms): 549 to 10,631 s each on 32 vCPUs (AMD EPYC, Intel Xeon).", "single points in VASP (r²SCAN, r²SCAN+rVV10, PBEsol, RPBE), 2 runs (91 to 92 atoms): 285 to 484 s each on 32 vCPUs (AMD EPYC).", "single points of a free atom or molecule in VASP, in several spin states (r²SCAN, r²SCAN+rVV10, PBEsol, RPBE) (1 atoms): 51 s on 16 vCPUs (AMD EPYC).", "r²SCAN single point in VASP, with Bader's charges by critic2 (92 atoms): 86 s on 32 vCPUs (AMD EPYC).", "single points in VASP (r²SCAN, HSE06), 2 runs (91 to 92 atoms): 729 to 1,412 s each on 32 vCPUs (AMD EPYC, Intel Xeon).", "single points of a free atom or molecule in VASP, in several spin states (r²SCAN, HSE06) (1 atoms): 46 s on 16 vCPUs (AMD EPYC)."]}